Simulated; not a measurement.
{"formula": "Eu2Nb2O7", "space_group": "C2/m", "property": "magnetic ground state among collinear orders", "method": {"name": "r²SCAN", "program": "dft", "known_error": "On compounds whose moments are Eu's in our tests, it told rightly whether a magnet has a net moment or is an antiferromagnet in 40 of 65, gave a net moment to 25 of the 51 antiferromagnets, and gave moments to all 6 that have no magnetic order. Its competing phases and elements may have used any of our builds. Put on one zero, their energies agreed within 0.13 meV per atom in nine of ten, but about one magnetic run in fifty ended in another state."}, "notes": ["The moments are spins alone, and a site's is that within a sphere whose radius is about 0.4 of its atom's shortest bond.", "r²SCAN can make the volume of a compound of divalent Eu 5% too small.", "r²SCAN puts europium's filled 4f states too high, so the real gap may be much wider than r²SCAN's."], "caution": "Some of these results are doubtful; see the notes after them.", "values": {"magnetic_order": "ferromagnetic", "kind_of_order_is_decided_in_this_method": true, "net_moment_μB_per_formula_unit": 14.0, "magnetisation_T": 0.86, "site_moments_μB": {"Eu": 6.56, "Nb": 0.09}, "list_of_orders": [{"order": "parallel spins", "energy_meV_per_magnetic_atom": 0}, {"order": "spins opposed in none of the Eu–Eu pairs at 3.67 Å, none at 3.78 Å and half at 5.58 Å", "energy_meV_per_magnetic_atom": 3.0}, {"order": "spins opposed in none of the Eu–Eu pairs at 3.67 Å, none at 3.78 Å and all at 5.58 Å", "energy_meV_per_magnetic_atom": 6.0}, {"order": "spins opposed in none of the Eu–Eu pairs at 3.67 Å, all at 3.78 Å and none at 5.58 Å", "energy_meV_per_magnetic_atom": 7.4}, {"order": "spins opposed in all of the Eu–Eu pairs at 3.67 Å, none at 3.78 Å and all at 5.58 Å", "energy_meV_per_magnetic_atom": 11.2}]}, "structure": {"cell": {"a": 6.89, "b": 10.099, "c": 5.577, "beta": 101.64}, "sites": [["Eu", "4g", 0, 0.313, 0], ["Nb", "4i", 0.2502, 0, 0.3942], ["O", "2c", 0, 0, 0.5], ["O", "4i", 0.4321, 0, 0.7042], ["O", "8j", 0.2261, 0.1542, 0.2112]], "relaxed_in": "r²SCAN", "starting_structure": "a calculated one from the Alexandria database"}, "ground_state": {"method": "r²SCAN", "program": "dft", "energy_above_hull_meV_per_atom": 77}, "notes_on_the_results": {"notes": ["By their coarse meshes of k-points, the list's energies can be several meV off.", "The crystal lies 77 meV per atom above another structure of this formula, one built by analogy with a form of Sr₂Nb₂O₇, in space group Cmc2_1.", "This is the lowest state found from 13 collinear starts. The list's distances and energies, per Eu, are from rougher runs with fewer k-points, on the structure relaxed from parallel spins. With the full k-points, and relaxed only where that promised a gain, the best other state of short period (spins opposed in none of the pairs at 3.67 Å, none at 3.78 Å and all at 5.58 Å) lies 6.0 meV per Eu higher. An order that turns over less often, as with two layers up and two down, or unevenly, as with one spin in four, lies closer to parallel spins, at +3.0 meV per Eu with the full k-points, but isn't counted as the best other state. The list leaves out further states, from +7.7 up."]}}